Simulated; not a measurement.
{"formula": "Ag5Au4Zn", "space_group": "P-1", "property": "plasma frequency and Fermi velocity", "method": {"name": "r²SCAN", "program": "The DFT code and BoltzTraP2 26.3.1", "known_error": "In our tests on 28 metals, its plasma frequencies missed the measured ones by 13% in the median and were mostly too high, most of all in the magnets Fe and FeSn, at 1.7 and 2.6 times the measured."}, "notes": ["BoltzTraP2 interpolated the bands from 13226 irreducible k-points. The sums over the Fermi surface are at 300 K, without spin–orbit coupling. The plasma frequency is Drude's, unscreened. All electrons are taken to have one mean free path λ, which isn't calculated. Correlations that make electrons heavier are left out."], "values": {"plasma_frequency_eV": 7.55, "rms_fermi_velocity_1e5_m_per_s": 11.9, "resistivity_times_mean_free_path_1e-16_ohm_m2": 10.6, "lowest_plasma_frequency_eV": 6.95, "highest_plasma_frequency_eV": 7.97, "resistivity_times_mean_free_path_along_best_axis_1e-16_ohm_m2": 9.66, "resistivity_times_mean_free_path_along_worst_axis_1e-16_ohm_m2": 12.2}, "structure": {"cell": {"a": 4.994, "b": 5.819, "c": 6.41, "alpha": 76.87, "beta": 75.16, "gamma": 73.68}, "sites": [["Ag", "1a", 0, 0, 0], ["Ag", "2i", 0.1994, 0.2996, 0.6066], ["Ag", "2i", 0.3951, 0.1005, 0.2015], ["Au", "2i", 0.1961, 0.7943, 0.6051], ["Au", "2i", 0.3998, 0.5988, 0.1951], ["Zn", "1c", 0, 0.5, 0]], "relaxed_in": "r²SCAN", "starting_structure": "a calculated one from the Alexandria database"}, "ground_state": {"method": "r²SCAN", "program": "dft", "energy_above_hull_meV_per_atom": 19, "magnetic_order": "none"}, "notes_on_the_results": {"notes": ["The plasma frequency is 7.97 eV at 7° from the normal to the bc plane, 7.69 at 7° from the normal to the ab plane and 6.95 at 6° from b, with a root mean square of 7.55. On their own k-mesh, these sums have 0.26 states per eV and atom at the Fermi level.", "The resistivity times λ is 9.66 × 10⁻¹⁶ Ω m² at 15° from the normal to the bc plane, 10.3 at 5° from the normal to the ab plane and 12.2 at 4° from b, with a harmonic mean of 10.6."]}, "run_times": {"this_property": ["r²SCAN single point with band energies, 31 runs (10 atoms, 270 k-points): from 15 s (bands at 586 k-points) to 34 s (bands at 778 k-points) on 16 vCPUs (AMD EPYC), summing to 14 min.", "BoltzTraP2, band interpolation and Boltzmann transport, 3 runs (10 atoms, 6 bands): from 8 s (212 irreducible k-points) to 22 s (1,598 irreducible k-points) on 4 vCPUs (AMD EPYC), summing to 40 s.", "BoltzTraP2, band interpolation and Boltzmann transport, 2 runs (10 atoms, 6 bands): 49 s (4,591 irreducible k-points) and 8.0 min (13,226 irreducible k-points) on 32 vCPUs.", "Together these used 8.6 vCPU-hours."]}}